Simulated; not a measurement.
{"formula": "Sr2Cu3InSn4", "space_group": "P-4m2", "property": "Mössbauer parameters", "of": {"nucleus": "119Sn"}, "method": {"name": "r²SCAN", "program": "dft", "known_error": "In our tests its isomer shifts missed 27 measured ones by 0.12 mm/s on average, and its splittings were typically a quarter off, and too large for tin(II)."}, "notes": ["The parameters are for atoms at rest. Velocities are for the γ ray of 23.87 keV. The splitting has the sign of eQVzz, for the excited level's tabulated quadrupole moment Q of −132 mb (Stone, IAEA, INDC(NDS)-0833, 2021). A site's number counts its element's sites in the structure's order.", "The isomer shift is against CaSnO₃ or SnO₂, from the density at the nucleus by a straight line that is fitted to the measured shifts of 27 sites. How well it ranks similar crystals hasn't been tested.", "Spin–orbit coupling is left out, which can move the gradients at and beside In and Sn. In our tests it moved some heavy elements' by next to nothing, and Bi's in Bi₂Se₃ by over half.", "The remaining notes are on the crystal's structure and ground state.", "r²SCAN puts grey tin, the reference for Sn, about 0.1 eV per atom too far below white tin, the metal (against the real difference in Mehl et al., arXiv:2010.07168). So a metal's formation energy can be about 0.1 eV too high for each Sn atom, as our fit to measured intermetallics also finds, with a wide scatter. That changes its energy above the hull only where elemental Sn is a competing phase."], "values": {"sites": {"Sn1": {"isomer_shift_mm_per_s": 2.02, "quadrupole_splitting_mm_per_s": 1.54, "Vzz_1e21_V_per_m2": -18.6, "asymmetry": 0, "Vzz_axis": "along c"}, "Sn2": {"isomer_shift_mm_per_s": 2.02, "quadrupole_splitting_mm_per_s": 1.61, "Vzz_1e21_V_per_m2": -19.4, "asymmetry": 0, "Vzz_axis": "along c"}, "Sn3": {"isomer_shift_mm_per_s": 1.86, "quadrupole_splitting_mm_per_s": 0.66, "Vzz_1e21_V_per_m2": -7.27, "asymmetry": 0.75, "Vzz_axis": "along c (towards a neighbouring Cu)"}}, "mean_isomer_shift_mm_per_s": 1.94}, "structure": {"cell": {"a": 4.503, "c": 11.616}, "sites": [["Sr", "2g", 0, 0.5, 0.2591], ["Cu", "1a", 0, 0, 0], ["Cu", "2g", 0, 0.5, 0.6294], ["In", "1b", 0.5, 0.5, 0], ["Sn", "1c", 0.5, 0.5, 0.5], ["Sn", "1d", 0, 0, 0.5], ["Sn", "2g", 0, 0.5, 0.8517]], "relaxed_in": "r²SCAN", "starting_structure": "a calculated one from the Alexandria database"}, "ground_state": {"method": "r²SCAN", "program": "dft", "energy_above_hull_meV_per_atom": 22, "magnetic_order": "none"}, "notes_on_the_results": {"notes": ["By Löwdin's projections, Sn1's valence shell holds 1.45 s and 2.93 p electrons, of which the p orbital along the axis of Vzz holds 1.18 electrons, and the two across it 0.88 each on average; Sn2's valence shell holds 1.45 s and 2.93 p electrons, of which the p orbital along the axis of Vzz holds 1.18 electrons, and the two across it 0.88 each on average; Sn3's valence shell holds 1.32 s and 3.12 p electrons, of which the p orbital along the axis of Vzz holds 1.09 electrons, and the two across it 1.01 each on average. These counts move charge from anions to cations, so they compare only between sites with like neighbours, and to about 0.03 electron. In our tests such counts followed large changes of a gradient, but not always those of about 10%. In a few test crystals an s electron was worth about +3.6 mm/s of shift, and a p electron −0.4."]}, "run_times": {"this_property": ["r²SCAN single point with electric field gradients (10 atoms, 1,620 k-points): 32 s on 16 vCPUs (AMD EPYC).", "r²SCAN single point with electric field gradients (10 atoms, 784 k-points): 54 s on 4 vCPUs (AMD EPYC).", "r²SCAN single point (10 atoms, 384 k-points): 47 s on 4 vCPUs (AMD EPYC).", "Together these used 15 vCPU-minutes."]}}